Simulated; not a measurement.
{"formula": "Hf2IrAu3", "space_group": "P4mm", "property": "plasma frequency and Fermi velocity", "method": {"name": "r²SCAN", "program": "The DFT code and BoltzTraP2 26.3.1", "known_error": "In our tests on 28 metals, its plasma frequencies missed the measured ones by 13% in the median and were mostly too high, most of all in the magnets Fe and FeSn, at 1.7 and 2.6 times the measured."}, "notes": ["BoltzTraP2 interpolated the bands from 192 irreducible k-points. The sums over the Fermi surface are at 300 K, without spin–orbit coupling. The plasma frequency is Drude's, unscreened. All electrons are taken to have one mean free path λ, which isn't calculated. Correlations that make electrons heavier are left out."], "values": {"plasma_frequency_eV": 3.54, "rms_fermi_velocity_1e5_m_per_s": 4.47, "resistivity_times_mean_free_path_1e-16_ohm_m2": 18.4, "lowest_plasma_frequency_eV": 2.2, "highest_plasma_frequency_eV": 4.05, "resistivity_times_mean_free_path_along_best_axis_1e-16_ohm_m2": 14.5, "resistivity_times_mean_free_path_along_worst_axis_1e-16_ohm_m2": 39.0}, "structure": {"cell": {"a": 3.516, "c": 8.68}, "sites": [["Hf", "1a", 0, 0, 0], ["Hf", "1b", 0.5, 0.5, 0.4788], ["Ir", "1a", 0, 0, 0.3321], ["Au", "1a", 0, 0, 0.6598], ["Au", "1b", 0.5, 0.5, 0.1556], ["Au", "1b", 0.5, 0.5, 0.8281]], "relaxed_in": "r²SCAN", "starting_structure": "a calculated one from the Open Quantum Materials Database"}, "ground_state": {"method": "r²SCAN", "program": "dft", "energy_above_hull_meV_per_atom": 12, "magnetic_order": "none"}, "notes_on_the_results": {"notes": ["The plasma frequency is 4.05 eV in the ab plane and 2.20 along c, with a root mean square of 3.54. On their own k-mesh, these sums have 0.43 states per eV and atom at the Fermi level.", "The resistivity times λ is 14.5 × 10⁻¹⁶ Ω m² in the ab plane and 39.0 along c, with a harmonic mean of 18.4."]}, "run_times": {"this_property": ["r²SCAN single point with band energies, 3 runs (6 atoms, 384 k-points): from 19 s (bands at 84 k-points) to 39 s (bands at 320 k-points) on 4 vCPUs (AMD EPYC), summing to 87 s.", "BoltzTraP2, band interpolation and Boltzmann transport, 2 runs (6 atoms): 3 s (4 bands, 84 irreducible k-points) and 4 s (3 bands, 192 irreducible k-points) on 4 vCPUs (AMD EPYC).", "Together these used 6.3 vCPU-minutes."]}}